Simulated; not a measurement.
{"material": "amorphous Hf₀.₇Nb₀.₃O₁.₅₆N₀.₃₉ on SiGe₃", "family": "amorphous insulators on silicon, germanium and other cubic channels", "design": {"channel": "SiGe3", "host": "Hf", "guest": "Nb", "share": 0.3, "nitrogen": 0.2}, "what": "one periodic stack of amorphous Hf₀.₇Nb₀.₃O₁.₅₆N₀.₃₉ and SiGe₃(001), with two interfaces", "formula": "Hf28Nb12Ge64N18O75Si24", "method": "A stack is periodic, with two abrupt interfaces on SiGe₃(001), and has no native oxide, interlayer, hydrogen or fixed charge. The insulator has just enough extra anions to take the electrons of the faces' cut bonds. The channel is an unstrained, ordered cell of eight atoms, and not a random alloy. The insulator was melted and quenched between the faces by the learned potential PET-MAD, with every mass set to 25 u, under restraints that keep the channel whole, its back bonds free of anions, the anions apart and the film unpolarised. Then r²SCAN relaxed it for up to about eight steps at one k-point, with the channel's inner planes held, and lined up the two sides by the potentials at their atoms. The insulator's edges are medians over 6 cells of the glass alone, which PET-MAD quenched and r²SCAN relaxed. They are from PBE0 with 1/ε∞ of exact exchange, in one snapshot of PET-MAD's zero-point and 300 K vibrations. The channel's edges are HSE06's at r²SCAN's lattice, with the valence edge raised as spin–orbit coupling raises r²SCAN's. The code is our DFT code, but for the channel's lattice and spin–orbit shift and the glass's ε∞, which are VASP's.", "check_against_measurements": {"summary": "This method failed its check, against internal photoemission from one group on 12 channels and photoemission from seven groups on silicon. Between channels, a change in the insulator's conduction edge over the channel's valence edge was 0.68 eV off (root mean square), where 0.5 was allowed and predicting no change gives 0.70. A change of insulator was 0.69 eV off for electrons, against 0.64, and 0.87 for holes, against 0.92. Without silica, both were about twice as far off as predicting no change. Against internal photoemission, the conduction edges of insulators other than silica lay 0.5 eV too low on silicon, on average, and 0.5 eV too high on germanium. Barriers for holes were 0.7 eV too high on average, and Al₂O₃'s and HfO₂'s on silicon 0.9 to 2.3 eV too high. Nine of the alloy channels weren't compared, SiGe among them. The channel's gap, which the barrier for electrons subtracts, is unchecked, as are the density, the permittivity and the bonds.", "properties": {}}, "caveats": ["The potential feels no long-range field, and it sets where the ions near the interface end up, and so the interface's dipole. Melting eight pairs again in r²SCAN moved their mean barriers by up to 0.7 eV, and the standard errors leave that out.", "A stack has a gap if r²SCAN gives it over 0.3 eV at its one k-point. The others are averaged in, and the mean is unsound if they are the majority.", "By our own rule, a cell is partly crystallised if its cations' strongest Bragg peak is over half a perfect crystal's. Glassy ones have 0.15 to 0.4 of it, and some lie between.", "The hybrid's gaps of these glasses can miss those of real films by about 2 eV either way. Silica's is 9.9 eV against a measured 8.9 (Afanas'ev and Stesmans, 2000)."], "this_stack": {"electron_barrier_ev": 1.107, "hole_barrier_ev": 2.179, "r2scan_gap_at_one_k_point_ev": 0.729}, "mean_of_all_stacks": {"electron_barrier_ev": 0.993, "hole_barrier_ev": 2.296, "percent_with_a_gap": 100.0}, "partly_crystallised": false, "strongest_bragg_peak_of_the_cations": 0.172, "mean_atom_of_the_channel_faces": {"bonds_to_insulator_anions": 2.0, "bonds_to_insulator_cations": 0.0, "bonds_along_the_face": 0.0, "share_with_under_four_bonds": 0.062}, "largest_force_left_ev_angstrom": 0.094, "quench_ps": 13.8, "structure_from_learned_potential": {"lattice_angstrom": [[11.229, 0.0, 0.0], [0.0, 11.229, 0.0], [0.0, 0.0, 31.78]], "sites_fractional": [["Ge", 0.9751, 0.9853, 0.4418], ["Ge", 0.2506, 0.2845, 0.4329], ["Ge", 0.9769, 0.4723, 0.4327], ["Ge", 0.2908, 0.7711, 0.4441], ["Ge", 0.478, 0.0068, 0.438], ["Ge", 0.7741, 0.2701, 0.4414], ["Ge", 0.4742, 0.4545, 0.453], ["Ge", 0.7547, 0.7864, 0.4404], ["Ge", 0.3601, 0.1305, 0.3918], ["Ge", 0.3923, 0.6179, 0.4021], ["Ge", 0.8691, 0.1239, 0.3952], ["Ge", 0.8552, 0.6237, 0.3991], ["Si", 0.1169, 0.3814, 0.3868], ["Si", 0.1317, 0.8773, 0.4024], ["Si", 0.6206, 0.3735, 0.4007], ["Si", 0.6251, 0.8987, 0.3953], ["Si", 0.2408, 0.9958, 0.353], ["Si", 0.2558, 0.5065, 0.3538], ["Si", 0.7508, 0.0037, 0.3512], ["Si", 0.7381, 0.4973, 0.3547], ["Ge", 0.9972, 0.2444, 0.3508], ["Ge", 0.0007, 0.7488, 0.3578], ["Ge", 0.5033, 0.2508, 0.3535], ["Ge", 0.5058, 0.7551, 0.3556], ["Ge", 0.1264, 0.1236, 0.3092], ["Ge", 0.3736, 0.3764, 0.3092], ["Ge", 0.1264, 0.6236, 0.3092], ["Ge", 0.3736, 0.8764, 0.3092], ["Ge", 0.6264, 0.1236, 0.3092], ["Ge", 0.8736, 0.3764, 0.3092], ["Ge", 0.6264, 0.6236, 0.3092], ["Ge", 0.8736, 0.8764, 0.3092], ["Ge", 0.0014, 0.9986, 0.264], ["Ge", 0.2486, 0.2514, 0.264], ["Ge", 0.0014, 0.4986, 0.264], ["Ge", 0.2486, 0.7514, 0.264], ["Ge", 0.5014, 0.9986, 0.264], ["Ge", 0.7486, 0.2514, 0.264], ["Ge", 0.5014, 0.4986, 0.264], ["Ge", 0.7486, 0.7514, 0.264], ["Ge", 0.3736, 0.1236, 0.2199], ["Ge", 0.3736, 0.6236, 0.2199], ["Ge", 0.8736, 0.1236, 0.2199], ["Ge", 0.8736, 0.6236, 0.2199], ["Si", 0.1264, 0.3764, 0.2198], ["Si", 0.1264, 0.8764, 0.2198], ["Si", 0.6264, 0.3764, 0.2198], ["Si", 0.6264, 0.8764, 0.2198], ["Si", 0.2486, 0.9986, 0.1767], ["Si", 0.2486, 0.4986, 0.1767], ["Si", 0.7486, 0.9986, 0.1767], ["Si", 0.7486, 0.4986, 0.1767], ["Ge", 0.0014, 0.2514, 0.1767], ["Ge", 0.0014, 0.7514, 0.1767], ["Ge", 0.5014, 0.2514, 0.1767], ["Ge", 0.5014, 0.7514, 0.1767], ["Ge", 0.1264, 0.1236, 0.1325], ["Ge", 0.3736, 0.3764, 0.1325], ["Ge", 0.1264, 0.6236, 0.1325], ["Ge", 0.3736, 0.8764, 0.1325], ["Ge", 0.6264, 0.1236, 0.1325], ["Ge", 0.8736, 0.3764, 0.1325], ["Ge", 0.6264, 0.6236, 0.1325], ["Ge", 0.8736, 0.8764, 0.1325], ["Ge", 0.0125, 0.9956, 0.0861], ["Ge", 0.2521, 0.2504, 0.0865], ["Ge", 0.0093, 0.4957, 0.0845], ["Ge", 0.2512, 0.753, 0.082], ["Ge", 0.496, 0.9999, 0.089], ["Ge", 0.748, 0.2576, 0.0879], ["Ge", 0.5058, 0.4988, 0.0839], ["Ge", 0.7543, 0.7447, 0.0904], ["Ge", 0.3576, 0.1034, 0.0423], ["Ge", 0.388, 0.6298, 0.0367], ["Ge", 0.8819, 0.1318, 0.0485], ["Ge", 0.8792, 0.6273, 0.0443], ["Si", 0.1444, 0.3793, 0.0378], ["Si", 0.1424, 0.8914, 0.0342], ["Si", 0.6382, 0.3788, 0.0386], ["Si", 0.6329, 0.8769, 0.0523], ["Si", 0.2684, 0.9682, 0.9727], ["Si", 0.2823, 0.4929, 0.9914], ["Si", 0.7507, 0.003, 0.0138], ["Si", 0.7504, 0.5249, 0.9969], ["Ge", 0.003, 0.2513, 0.0022], ["Ge", 0.9609, 0.7932, 0.0015], ["Ge", 0.5256, 0.2085, 0.0073], ["Ge", 0.552, 0.7547, 0.9964], ["O", 0.4741, 0.703, 0.7504], ["O", 0.5254, 0.9339, 0.5521], ["O", 0.0959, 0.0983, 0.7121], ["N", 0.2522, 0.7957, 0.5903], ["O", 0.6657, 0.329, 0.9252], ["N", 0.5507, 0.5013, 0.6176], ["Nb", 0.0763, 0.0468, 0.6542], ["N", 0.2448, 0.8552, 0.9372], ["N", 0.9683, 0.2284, 0.9476], ["N", 0.9658, 0.737, 0.9429], ["Hf", 0.8338, 0.8296, 0.6507], ["O", 0.2968, 0.4881, 0.7183], ["O", 0.588, 0.3091, 0.778], ["N", 0.9549, 0.1969, 0.5607], ["Hf", 0.0358, 0.9053, 0.8368], ["Nb", 0.5669, 0.2364, 0.5111], ["Hf", 0.6432, 0.6764, 0.7328], ["O", 0.734, 0.5629, 0.7668], ["Hf", 0.5116, 0.2055, 0.82], ["O", 0.1208, 0.3661, 0.5293], ["O", 0.192, 0.0812, 0.9531], ["O", 0.4867, 0.2035, 0.9507], ["Hf", 0.8888, 0.2806, 0.6131], ["O", 0.2467, 0.701, 0.4939], ["N", 0.1548, 0.7746, 0.8635], ["Hf", 0.6553, 0.0417, 0.5909], ["O", 0.0561, 0.4766, 0.7995], ["Hf", 0.5456, 0.0379, 0.9312], ["O", 0.6513, 0.025, 0.7082], ["O", 0.0758, 0.547, 0.4657], ["O", 0.0825, 0.2369, 0.7785], ["O", 0.0936, 0.6173, 0.5496], ["Hf", 0.0695, 0.8466, 0.7311], ["O", 0.9874, 0.0608, 0.4918], ["O", 0.1693, 0.1444, 0.6229], ["O", 0.1766, 0.0117, 0.8631], ["O", 0.756, 0.6926, 0.9117], ["O", 0.0841, 0.6737, 0.7176], ["O", 0.9087, 0.8886, 0.7054], ["O", 0.7323, 0.0306, 0.9206], ["O", 0.3269, 0.3768, 0.639], ["Hf", 0.1398, 0.7081, 0.9271], ["Nb", 0.9824, 0.2264, 0.7239], ["O", 0.4757, 0.675, 0.5385], ["O", 0.0248, 0.7769, 0.7902], ["Nb", 0.3096, 0.8742, 0.879], ["O", 0.6936, 0.9064, 0.6288], ["O", 0.2553, 0.8408, 0.7386], ["Hf", 0.704, 0.5123, 0.6496], ["Hf", 0.7127, 0.3962, 0.747], ["O", 0.1292, 0.6131, 0.6378], ["O", 0.3622, 0.8657, 0.8173], ["O", 0.2999, 0.2052, 0.556], ["O", 0.6232, 0.6721, 0.8381], ["Hf", 0.0695, 0.1145, 0.91], ["Nb", 0.8941, 0.5896, 0.9092], ["O", 0.8795, 0.8679, 0.4584], ["O", 0.9001, 0.7001, 0.6164], ["O", 0.1801, 0.1865, 0.4733], ["O", 0.2287, 0.6269, 0.7904], ["O", 0.3421, 0.1572, 0.8045], ["Hf", 0.7505, 0.0568, 0.8554], ["Hf", 0.0, 0.5616, 0.6002], ["Hf", 0.1994, 0.511, 0.5073], ["Hf", 0.0758, 0.6372, 0.8299], ["Hf", 0.4148, 0.5023, 0.6708], ["O", 0.2017, 0.5835, 0.9644], ["O", 0.7635, 0.9914, 0.5471], ["Hf", 0.2987, 0.0973, 0.5108], ["O", 0.3084, 0.4703, 0.5606], ["N", 0.3168, 0.409, 0.4622], ["N", 0.1419, 0.8896, 0.6675], ["O", 0.5573, 0.1805, 0.5651], ["O", 0.456, 0.3267, 0.8609], ["Hf", 0.8324, 0.3186, 0.9158], ["O", 0.041, 0.3849, 0.7137], ["O", 0.577, 0.5076, 0.7044], ["N", 0.9081, 0.348, 0.4624], ["O", 0.9455, 0.9763, 0.6195], ["N", 0.8404, 0.4859, 0.9536], ["Hf", 0.1379, 0.5164, 0.7385], ["Hf", 0.4791, 0.509, 0.5602], ["Hf", 0.4954, 0.3675, 0.9182], ["O", 0.585, 0.827, 0.9433], ["O", 0.6594, 0.0753, 0.7984], ["O", 0.8649, 0.3271, 0.7721], ["Hf", 0.7652, 0.7722, 0.8197], ["O", 0.3696, 0.4142, 0.9623], ["Nb", 0.7419, 0.9967, 0.7506], ["O", 0.0129, 0.8553, 0.5467], ["O", 0.6507, 0.6268, 0.9867], ["N", 0.5387, 0.4174, 0.5064], ["O", 0.0563, 0.388, 0.6113], ["Nb", 0.2235, 0.7471, 0.6455], ["O", 0.9548, 0.972, 0.8943], ["O", 0.7001, 0.874, 0.8673], ["O", 0.9556, 0.1958, 0.6642], ["O", 0.2249, 0.9395, 0.5181], ["O", 0.8864, 0.4375, 0.8712], ["N", 0.1013, 0.2273, 0.8587], ["O", 0.5888, 0.1269, 0.8715], ["O", 0.5425, 0.544, 0.9102], ["Nb", 0.3368, 0.7536, 0.7763], ["N", 0.4172, 0.8669, 0.4652], ["Nb", 0.1799, 0.1364, 0.8146], ["O", 0.418, 0.7423, 0.8853], ["Hf", 0.9296, 0.0138, 0.5547], ["O", 0.7278, 0.6813, 0.6758], ["N", 0.4619, 0.1184, 0.4813], ["Hf", 0.0133, 0.2462, 0.504], ["O", 0.7653, 0.3802, 0.6868], ["O", 0.641, 0.0859, 0.9917], ["N", 0.7109, 0.202, 0.4875], ["O", 0.3679, 0.6725, 0.6617], ["O", 0.8505, 0.2102, 0.8612], ["Hf", 0.8167, 0.8675, 0.9244], ["Hf", 0.9701, 0.3299, 0.8237], ["O", 0.8675, 0.1144, 0.7432], ["Nb", 0.5212, 0.8164, 0.5136], ["N", 0.7163, 0.8218, 0.7609], ["Hf", 0.2191, 0.3196, 0.5959], ["O", 0.0644, 0.5694, 0.8909], ["O", 0.1035, 0.9975, 0.7882], ["O", 0.4125, 0.9825, 0.9758], ["O", 0.8617, 0.9426, 0.8179], ["N", 0.8393, 0.9038, 0.9864], ["O", 0.4107, 0.9985, 0.8915], ["O", 0.6672, 0.776, 0.4881], ["Nb", 0.5769, 0.6942, 0.8936], ["O", 0.9025, 0.6832, 0.8484], ["Nb", 0.1636, 0.7934, 0.5416], ["O", 0.8356, 0.4589, 0.6072], ["O", 0.7504, 0.1743, 0.6134]]}, "structure_after_r2scan": {"lattice_angstrom": [[11.229, 0.0, 0.0], [0.0, 11.229, 0.0], [0.0, 0.0, 31.78]], "sites_fractional": [["Ge", 0.9736, 0.9772, 0.4404], ["Ge", 0.2517, 0.2765, 0.434], ["Ge", 0.9764, 0.4673, 0.4339], ["Ge", 0.2881, 0.7645, 0.4457], ["Ge", 0.4763, 0.001, 0.4382], ["Ge", 0.7751, 0.2641, 0.4429], ["Ge", 0.4757, 0.4452, 0.4541], ["Ge", 0.7523, 0.7822, 0.4397], ["Ge", 0.3609, 0.1268, 0.392], ["Ge", 0.3894, 0.6134, 0.4035], ["Ge", 0.8686, 0.1204, 0.3955], ["Ge", 0.855, 0.619, 0.4003], ["Si", 0.1165, 0.3766, 0.3885], ["Si", 0.1321, 0.872, 0.403], ["Si", 0.6227, 0.3692, 0.4014], ["Si", 0.6235, 0.8936, 0.3953], ["Si", 0.2399, 0.9944, 0.3529], ["Si", 0.2541, 0.5025, 0.3541], ["Si", 0.749, 0.0014, 0.351], ["Si", 0.7379, 0.496, 0.3546], ["Ge", 0.9965, 0.2432, 0.3508], ["Ge", 0.9989, 0.7463, 0.3577], ["Ge", 0.5035, 0.2491, 0.3535], ["Ge", 0.5017, 0.7515, 0.3556], ["Ge", 0.1264, 0.1236, 0.3092], ["Ge", 0.3736, 0.3764, 0.3092], ["Ge", 0.1264, 0.6236, 0.3092], ["Ge", 0.3736, 0.8764, 0.3092], ["Ge", 0.6264, 0.1236, 0.3092], ["Ge", 0.8736, 0.3764, 0.3092], ["Ge", 0.6264, 0.6236, 0.3092], ["Ge", 0.8736, 0.8764, 0.3092], ["Ge", 0.0014, 0.9986, 0.264], ["Ge", 0.2486, 0.2514, 0.264], ["Ge", 0.0014, 0.4986, 0.264], ["Ge", 0.2486, 0.7514, 0.264], ["Ge", 0.5014, 0.9986, 0.264], ["Ge", 0.7486, 0.2514, 0.264], ["Ge", 0.5014, 0.4986, 0.264], ["Ge", 0.7486, 0.7514, 0.264], ["Ge", 0.3736, 0.1236, 0.2199], ["Ge", 0.3736, 0.6236, 0.2199], ["Ge", 0.8736, 0.1236, 0.2199], ["Ge", 0.8736, 0.6236, 0.2199], ["Si", 0.1264, 0.3764, 0.2198], ["Si", 0.1264, 0.8764, 0.2198], ["Si", 0.6264, 0.3764, 0.2198], ["Si", 0.6264, 0.8764, 0.2198], ["Si", 0.2486, 0.9986, 0.1767], ["Si", 0.2486, 0.4986, 0.1767], ["Si", 0.7486, 0.9986, 0.1767], ["Si", 0.7486, 0.4986, 0.1767], ["Ge", 0.0014, 0.2514, 0.1767], ["Ge", 0.0014, 0.7514, 0.1767], ["Ge", 0.5014, 0.2514, 0.1767], ["Ge", 0.5014, 0.7514, 0.1767], ["Ge", 0.1264, 0.1236, 0.1325], ["Ge", 0.3736, 0.3764, 0.1325], ["Ge", 0.1264, 0.6236, 0.1325], ["Ge", 0.3736, 0.8764, 0.1325], ["Ge", 0.6264, 0.1236, 0.1325], ["Ge", 0.8736, 0.3764, 0.1325], ["Ge", 0.6264, 0.6236, 0.1325], ["Ge", 0.8736, 0.8764, 0.1325], ["Ge", 0.0109, 0.9956, 0.0861], ["Ge", 0.2519, 0.2508, 0.0872], ["Ge", 0.0071, 0.4958, 0.0853], ["Ge", 0.2493, 0.7527, 0.0825], ["Ge", 0.4914, 0.0027, 0.0895], ["Ge", 0.7477, 0.2569, 0.0883], ["Ge", 0.5047, 0.4986, 0.0842], ["Ge", 0.7527, 0.7446, 0.0906], ["Ge", 0.3479, 0.1012, 0.0425], ["Ge", 0.3839, 0.6293, 0.0371], ["Ge", 0.8762, 0.1271, 0.048], ["Ge", 0.8743, 0.623, 0.0443], ["Si", 0.1408, 0.3787, 0.0388], ["Si", 0.1341, 0.8854, 0.0339], ["Si", 0.6331, 0.3738, 0.0384], ["Si", 0.6269, 0.8763, 0.0538], ["Si", 0.2518, 0.9637, 0.9735], ["Si", 0.2727, 0.4948, 0.9933], ["Si", 0.7422, 0.9992, 0.0141], ["Si", 0.7438, 0.521, 0.998], ["Ge", 0.9995, 0.2463, 0.0017], ["Ge", 0.9492, 0.7893, 0.0013], ["Ge", 0.5175, 0.2014, 0.0094], ["Ge", 0.5492, 0.7512, 0.9984], ["O", 0.4585, 0.7024, 0.7476], ["O", 0.5258, 0.9233, 0.5523], ["O", 0.0648, 0.0784, 0.714], ["N", 0.2189, 0.7709, 0.5974], ["O", 0.6551, 0.3252, 0.9277], ["N", 0.5452, 0.4893, 0.6204], ["Nb", 0.0707, 0.0386, 0.6536], ["N", 0.2235, 0.8533, 0.9372], ["N", 0.9565, 0.2266, 0.9478], ["N", 0.9534, 0.7301, 0.943], ["Hf", 0.8323, 0.8216, 0.6502], ["O", 0.2847, 0.4727, 0.7195], ["O", 0.5722, 0.3139, 0.7827], ["N", 0.9587, 0.1822, 0.5592], ["Hf", 0.0126, 0.8963, 0.8368], ["Nb", 0.569, 0.2279, 0.5112], ["Hf", 0.6283, 0.68, 0.7303], ["O", 0.7182, 0.576, 0.7694], ["Hf", 0.4925, 0.2054, 0.8225], ["O", 0.125, 0.3532, 0.5284], ["O", 0.1722, 0.0775, 0.9547], ["O", 0.4748, 0.1997, 0.9531], ["Hf", 0.8887, 0.2695, 0.61], ["O", 0.2478, 0.693, 0.4959], ["N", 0.1434, 0.7714, 0.8625], ["Hf", 0.6532, 0.0328, 0.5911], ["O", 0.0423, 0.4742, 0.7982], ["Hf", 0.5277, 0.0354, 0.9317], ["O", 0.6055, 0.0294, 0.7125], ["O", 0.0749, 0.5397, 0.4676], ["O", 0.0565, 0.2254, 0.7784], ["O", 0.0929, 0.6011, 0.5511], ["Hf", 0.0646, 0.8717, 0.7329], ["O", 0.9888, 0.0502, 0.4906], ["O", 0.1685, 0.1404, 0.6252], ["O", 0.1562, 0.0066, 0.8631], ["O", 0.7411, 0.6821, 0.9107], ["O", 0.1039, 0.6868, 0.7142], ["O", 0.9027, 0.8776, 0.7045], ["O", 0.7148, 0.0227, 0.9211], ["O", 0.3194, 0.3663, 0.6394], ["Hf", 0.1273, 0.7013, 0.926], ["Nb", 0.9591, 0.2244, 0.7231], ["O", 0.4766, 0.6661, 0.5405], ["O", 0.0146, 0.773, 0.7873], ["Nb", 0.2931, 0.8725, 0.8799], ["O", 0.6904, 0.9042, 0.6322], ["O", 0.2498, 0.8593, 0.7444], ["Hf", 0.7004, 0.5017, 0.6515], ["Hf", 0.6924, 0.4045, 0.7507], ["O", 0.1179, 0.5824, 0.6437], ["O", 0.3629, 0.8462, 0.8215], ["O", 0.3014, 0.1906, 0.5562], ["O", 0.5999, 0.6721, 0.8387], ["Hf", 0.0526, 0.1078, 0.9099], ["Nb", 0.8811, 0.5857, 0.9098], ["O", 0.8763, 0.8631, 0.4584], ["O", 0.9012, 0.6909, 0.6171], ["O", 0.1849, 0.1729, 0.474], ["O", 0.2158, 0.6231, 0.7887], ["O", 0.3234, 0.1585, 0.8068], ["Hf", 0.7334, 0.0514, 0.8565], ["Hf", 0.9976, 0.5492, 0.6011], ["Hf", 0.2008, 0.5018, 0.5077], ["Hf", 0.0635, 0.6358, 0.8279], ["Hf", 0.4059, 0.4904, 0.6716], ["O", 0.189, 0.581, 0.9655], ["O", 0.7619, 0.9787, 0.5481], ["Hf", 0.3019, 0.0819, 0.5116], ["O", 0.3104, 0.4604, 0.5608], ["N", 0.3172, 0.4033, 0.4624], ["N", 0.1405, 0.8908, 0.6697], ["O", 0.5583, 0.1745, 0.5656], ["O", 0.44, 0.3236, 0.8645], ["Hf", 0.8199, 0.315, 0.9153], ["O", 0.0246, 0.3811, 0.7159], ["O", 0.567, 0.5035, 0.707], ["N", 0.9104, 0.3411, 0.4635], ["O", 0.9452, 0.966, 0.6179], ["N", 0.8329, 0.4831, 0.9546], ["Hf", 0.1291, 0.5189, 0.736], ["Hf", 0.4793, 0.4992, 0.5613], ["Hf", 0.4841, 0.3646, 0.9211], ["O", 0.5819, 0.8212, 0.9453], ["O", 0.6366, 0.0762, 0.8006], ["O", 0.8435, 0.3282, 0.7745], ["Hf", 0.7451, 0.7661, 0.8179], ["O", 0.3608, 0.4142, 0.9652], ["Nb", 0.7086, 0.002, 0.7509], ["O", 0.0038, 0.838, 0.5432], ["O", 0.6443, 0.6229, 0.9882], ["N", 0.5385, 0.4079, 0.5077], ["O", 0.0521, 0.3741, 0.6084], ["Nb", 0.2024, 0.7268, 0.6542], ["O", 0.9355, 0.9664, 0.8944], ["O", 0.6847, 0.8671, 0.8674], ["O", 0.9504, 0.1947, 0.6634], ["O", 0.2265, 0.9289, 0.5263], ["O", 0.8719, 0.4364, 0.8709], ["N", 0.0856, 0.2237, 0.8589], ["O", 0.5722, 0.1239, 0.8733], ["O", 0.5303, 0.5399, 0.9119], ["Nb", 0.3253, 0.7518, 0.7763], ["N", 0.4105, 0.8643, 0.4669], ["Nb", 0.1606, 0.1331, 0.8155], ["O", 0.4018, 0.7412, 0.8926], ["Hf", 0.9284, 0.9993, 0.5523], ["O", 0.7214, 0.6743, 0.6752], ["N", 0.4642, 0.1116, 0.4814], ["Hf", 0.0174, 0.2345, 0.5027], ["O", 0.7552, 0.3758, 0.6927], ["O", 0.6305, 0.0801, 0.9925], ["N", 0.7158, 0.1939, 0.4894], ["O", 0.3541, 0.6594, 0.6647], ["O", 0.8352, 0.205, 0.8626], ["Hf", 0.7976, 0.8591, 0.9246], ["Hf", 0.9557, 0.3299, 0.8228], ["O", 0.8335, 0.1195, 0.7386], ["Nb", 0.5176, 0.8066, 0.5136], ["N", 0.6929, 0.8264, 0.7605], ["Hf", 0.2166, 0.3067, 0.5949], ["O", 0.0511, 0.5669, 0.8892], ["O", 0.0822, 0.9915, 0.7894], ["O", 0.3975, 0.9728, 0.9745], ["O", 0.8408, 0.9401, 0.8168], ["N", 0.8278, 0.8987, 0.9862], ["O", 0.3885, 0.0024, 0.892], ["O", 0.6627, 0.7697, 0.4872], ["Nb", 0.56, 0.6908, 0.8947], ["O", 0.8941, 0.6991, 0.8482], ["Nb", 0.1567, 0.7799, 0.544], ["O", 0.8305, 0.4475, 0.6095], ["O", 0.7502, 0.1642, 0.6133]]}, "definitions": "The barrier for holes is the channel's valence edge less the insulator's, and that for electrons is the insulator's conduction edge less the channel's. By our own rule, the glass's valence edge passes over one filled level for every 20 anions, which in oxides usually puts it 0.2 to 0.7 eV under the highest, and with nitrogen can put it further. Its conduction edge passes over up to as many empty levels that are spread over fewer than ten atoms.", "run_times": ["r²SCAN and HSE06 on the channel's crystal in our DFT code (8 atoms): 227 s on 16 vCPUs (AMD EPYC).", "melt, quench and vibrations of the glass with PET-MAD, 6 runs (100 atoms): 852 to 2,712 s each on 4 vCPUs (AMD EPYC, Intel Xeon).", "r²SCAN relaxation of the glass in our DFT code, 6 runs (100 atoms): 165 to 1,984 s each on 16 vCPUs (AMD EPYC, Intel Xeon).", "levels of the glass in our DFT code, once with HSE06 and twice with dielectric-dependent PBE0, 6 runs (100 atoms): 348 to 822 s each on 16 vCPUs (AMD EPYC, Intel Xeon).", "melt and quench of the insulator on the channel with PET-MAD, 10 runs (221 atoms): 824 to 1,153 s each on 16 vCPUs (AMD EPYC, Intel Xeon).", "r²SCAN relaxation of the stack in our DFT code, 10 runs (221 atoms): 248 to 1,446 s each on 16 vCPUs (AMD EPYC, Intel Xeon)."]}